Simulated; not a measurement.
{"formula": "SrGd2O4", "space_group": "Pnma", "property": "orbital make-up of the electronic states", "method": {"name": "r²SCAN, with Löwdin's projections of the states", "program": "our DFT code", "known_error": "In our tests on 61 crystals, our DFT code and VASP agreed within 0.05 eV on a centre and 1 point on a share nine times in ten, but another choice of orbitals often changes a share by 10 to 60% of itself, and typically moves a centre by 0.1 eV, or by 0.3 for an early metal's d and 0.7 for a metal's p."}, "notes": ["Our DFT code projects the states on free atoms' orbitals, made orthogonal by Löwdin's method, and our own script averages over energy, so counts and shares are approximate.", "A shell's centre is the mean energy of the middle 80% of its filled states, over all its element's atoms, and its marks are the means around their 10% and 90% points. Its count includes its share of the bonds, so a formally empty shell has one too.", "What a shell has below the lowest energy that is counted, as in the 2s bands of N, O and F, is left out, so its count can be short.", "r²SCAN puts Gd's filled 4f states about 3 eV too high, and its empty ones too low.", "Energies are from the valence-band top, and states are counted down to −12 eV. A shell may have gaps between its marks, so its centre is a mean and needn't be a level. Weight in a distant band can pull a mark far out, and the centre too.", "The shares of the highest filled and the lowest empty state are means over any states that are degenerate with them. Those within 0.3 eV can differ, since a flatter band nearby can outweigh that state.", "The rest of the states lies in shells that aren't named, such as most elements' outer s, or in no orbital, as between the atoms. Most metals' empty p shells aren't projected on, so their neighbours' counts and shares take in part of that weight.", "The empty d shell of Sr is projected on for the shares, and not for the counts.", "The d shells of Sr and Gd are wide enough to take in part of the neighbours' states, so their weight in the filled states can be too high.", "These states are calculated without spin–orbit coupling, which would split Gd 4f.", "The remaining notes are on the crystal's structure and ground state.", "The gap in r²SCAN is typically 20 to 30% too narrow, by our tests.", "r²SCAN can choose the wrong magnetic order, or give one to a crystal that really has none."], "values": {"filled_shells": {"Gd 5d": {"electrons_per_atom": 1.2, "centre_eV": -2.07, "lower_mark_eV": -2.9, "upper_mark_eV": -1.0}, "Gd 4f": {"electrons_per_atom": 7.1, "centre_eV": -1.98, "lower_mark_eV": -2.4, "upper_mark_eV": -1.1}, "O 2p": {"electrons_per_atom": 5.0, "centre_eV": -1.5, "lower_mark_eV": -2.6, "upper_mark_eV": -0.3}}, "shares_within_0.3_eV_of_the_valence_band_top_percent": {"O 2p": 80, "Gd 4f": 15, "Gd 5d": 2, "Sr 4d": 1, "the rest": 3}, "shares_within_0.3_eV_of_the_conduction_band_bottom_percent": {"Gd 5d": 48, "Sr 4d": 29, "Gd 4f": 10, "O 2p": 9, "the rest": 3}, "shares_of_the_highest_filled_state_percent": {"O 2p": 84, "Gd 4f": 12, "Gd 5d": 1, "the rest": 2}, "shares_of_the_lowest_empty_state_percent": {"Gd 5d": 49, "Sr 4d": 34, "O 2p": 9, "Gd 4f": 4, "the rest": 4}}, "structure": {"cell": {"a": 10.131, "b": 3.47, "c": 12.054}, "sites": [["Sr", "4c", 0.2508, 0.25, 0.1487], ["Gd", "4c", 0.4176, 0.25, 0.3888], ["Gd", "4c", 0.4255, 0.25, 0.8875], ["O", "4c", 0.009, 0.25, 0.2841], ["O", "4c", 0.1302, 0.25, 0.5185], ["O", "4c", 0.2146, 0.25, 0.8195], ["O", "4c", 0.4273, 0.25, 0.5794]], "relaxed_in": "r²SCAN", "starting_structure": "a measured one from the Crystallography Open Database"}, "ground_state": {"method": "r²SCAN", "program": "our DFT code", "energy_above_hull_meV_per_atom": 0, "magnetic_order": "antiferromagnetic"}, "run_times": {"this_property": ["Our DFT code, r²SCAN single point with density of states, 2 runs (28 atoms, 63 k-points, 480-point k-mesh for the density of states, spin-polarised): 7.1 to 8.3 min each on 16 vCPUs (AMD EPYC).", "Of these, the runs added for the analysis of the shells used 2.2 vCPU-hours.", "Of these, the runs added for the analysis of the band edges used 1.9 vCPU-hours."]}}